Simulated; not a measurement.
{"formula": "Tl2CuI2F2", "space_group": "P-1", "property": "refractive index and optical absorption", "method": {"name": "r²SCAN+rVV10 by independent particles, moved to HSE06's gap, without excitons, local fields, phonons or spin–orbit coupling", "program": "dft", "known_error": "We have no test on magnets, and in our tests on 54 other crystals with direct gaps over 1.2 eV, it missed the refractive index measured below the gap by 3% on average."}, "notes": ["Spin–orbit coupling, which is left out, narrows the band gap by an estimated 0.09 eV, and may move the onsets by as much.", "The onsets share the error of HSE06's gap. In our tests on 44 magnetic insulators of 3d metals, HSE06 missed the measured gap, mostly an edge of absorption, by 0.7 eV on average, and was usually too wide.", "The remaining notes are on the crystal's structure and ground state.", "r²SCAN binds monovalent Cu in halides too weakly against divalent Cu and the metal, by 0.3 to 0.5 eV for each Cu atom in our tests against measurement. So it makes the real CuCl, CuBr and CuI unstable, and halides with less Cu too stable.", "Without a U, the gap in r²SCAN+rVV10 of a compound with moments on an open d shell can be several times too narrow.", "r²SCAN+rVV10 can choose the wrong magnetic order, or give one to a crystal that really has none."], "values": {"refractive_index_at_long_wavelengths": 2.38, "electronic_permittivity": 5.65, "refractive_index_at_589_nm": 2.95, "refractive_index_at_589_nm_by_polarisation": {"at 42° from b": 2.33, "at 50° from a": 2.55, "at 38° from c": 3.77}, "birefringence_at_long_wavelengths": 0.503, "birefringence_at_589_nm": 1.443, "abbe_number": null, "onset_of_direct_absorption_at_1_per_μm_eV": 1.83, "onset_above_band_gap_eV": 0.22, "onset_of_direct_absorption_at_10_per_μm_eV": 2.18, "direct_absorption_at_589_nm_per_μm": 7.6, "efficiency_of_an_ideal_solar_cell_0.5_μm_thick_by_direct_absorption_percent": 22.3}, "structure": {"cell": {"a": 4.316, "b": 6.585, "c": 7.017, "alpha": 99.85, "beta": 104.54, "gamma": 105.77}, "sites": [["Tl", "2i", 0.4366, 0.6296, 0.2606], ["Cu", "1a", 0, 0, 0], ["I", "2i", 0.2233, 0.8214, 0.7057], ["F", "2i", 0.095, 0.2642, 0.9273]], "relaxed_in": "r²SCAN+rVV10", "starting_structure": "a calculated one from the Alexandria database"}, "ground_state": {"method": "r²SCAN+rVV10", "program": "dft", "energy_above_hull_meV_per_atom": 24, "magnetic_order": "antiferromagnetic"}, "notes_on_the_results": {"notes": ["Every transition is moved up by 1.10 eV, which makes the least direct gap 1.83 eV, as in HSE06. The band gap in HSE06 is 1.61 eV, and without phonons nothing is absorbed between the two.", "The transition across r²SCAN+rVV10's least direct gap is weak: its Kane energy 2|p|²/m is 0.04 eV, as a mean over polarisations. No transition at that point up to 3.0 eV higher has a mean Kane energy of 1 eV.", "The polarisations' onsets lie close together: their spread, from where one reaches 1 per μm to where all do, is 0.07 eV.", "Up to 9 eV, the mean ε₂, smoothed by 0.1 eV, has peaks of 5.7 at 2.3 eV, 3.3 at 3.2 eV and 8.4 at 6.2 eV.", "Light of 589 nm lies above the direct gap, so the index there is the real part of a complex one, which we haven't tested and which can change fast with the wavelength. The mean index doesn't rise from 656 nm to 486, where it is 2.90 and 2.11, so it has no Abbe number.", "Sunlight (AM1.5G) offers 25.1 mA/cm² above the band gap of 1.61 eV, of which a film 500 nm thick on a mirror, with no reflection at its front, absorbs 18.6 by direct transitions. With only the radiative loss of a perfect absorber with that gap, a film's efficiency would be 22.3%. That is as uncertain as the absorption near the edge.", "The shift exceeds the gap that it corrects, so the strength of the absorption near the edge is uncertain. Where that absorption is strong, the index is uncertain too, even at long wavelengths. In a magnet one shift for all transitions is crude, and those within an ion's own shell, which colour many such crystals, are missing. Local fields would lower the index and the absorption most for light polarised perpendicular to its layers. In our tests on four layered semiconductors, that index less the one within the layers was 0.2 to 0.6 too high, so a large birefringence may be half the real one, and a small one many times too small or of the wrong sign. If p, d or f levels of Tl and I form a band edge, spin–orbit coupling mixes them, which can brighten a weak or forbidden transition, though not one that parity forbids."]}, "run_times": {"this_property": ["HSE06 single point with band energies (14 atoms, 30 k-points, bands at 9 k-points, spin-polarised): 78 s on 16 vCPUs (Intel Xeon).", "r²SCAN+rVV10 single point with independent-particle optics (14 atoms, 140 k-points, 70-point k-mesh for the optics, 159 bands, k·p interpolation between the k-points, spin-polarised): 1.8 min on 16 vCPUs (Intel Xeon).", "r²SCAN+rVV10 single point with independent-particle optics (14 atoms, 140 k-points, 1 k-point for the optics, 22 empty bands, spin-polarised): 75 s on 16 vCPUs (Intel Xeon).", "Together these used 70 vCPU-minutes."]}}